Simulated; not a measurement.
{"formula": "LiBO2", "space_group": "I-42d", "property": "point defect", "of": {"defect": "interstitial H"}, "method": {"name": "DD-RSH-CAM supercell at one k-point, with the atoms held where r²SCAN left them after a search in PBEsol, and corrected for its size", "program": "VASP 6.6.1, with our DFT code for the band gap and the permittivities, and pydefect 0.10.1 for the correction", "known_error": "Hydrogen's levels were 0.13 eV from measured ones on average in eight semiconductors, though in wide gaps it came out deep where a shallow state is also seen."}, "notes": ["Charges from +1 to −1 were calculated, in a supercell of 128 atoms whose images lie 10.6 Å apart. There, at one mean-value k-point, away from Γ, VASP relaxed ten defect structures with PBEsol, and then, with r²SCAN, the best at each charge that the defect held. A relaxation stops, often at its first step in the second functional, once it is predicted to gain under 4 meV more in the first or 8 meV in the second, and that gain is counted. One that runs out of steps may have up to 50 meV left. The size correction (after Kumagai and Oba) uses a static permittivity of 6.5 to 9.9 by axis.", "Only its likeliest places were calculated, so a lower one may have been missed. Only the nearest neighbours are listed, so longer bonds may be left out.", "In our tests on nine oxides of Zn, Cd or main-group metals, DD-RSH-CAM's gap was always wider than the measured one, by 0.7 eV on average. So this gap may be too wide, and levels may lie nearer one edge or both than is given.", "The remaining notes are on the crystal's structure and ground state.", "The measured crystal that matches it was made under high pressure, and may be only metastable at normal pressure.", "The gap in r²SCAN is typically 20 to 30% too narrow, by our tests."], "values": {"host_band_gap_eV": 11.69, "stable_charges": [1, -1], "transition_levels": [{"charges": "+1/-1", "above_valence_band_eV": 6.79, "below_conduction_band_eV": 4.9}]}, "structure": {"cell": {"a": 4.177, "c": 6.535}, "sites": [["Li", "4a", 0, 0, 0], ["B", "4b", 0, 0, 0.5], ["O", "8d", 0.3412, 0.25, 0.125]], "relaxed_in": "r²SCAN", "starting_structure": "a measured one from the Crystallography Open Database"}, "ground_state": {"method": "r²SCAN", "program": "our DFT code", "energy_above_hull_meV_per_atom": 0, "magnetic_order": "none"}, "notes_on_the_results": {"notes": ["VASP then ran DD-RSH-CAM on three of the defect's structures and on the perfect cell, with the atoms held. Those are the states that were stable in r²SCAN or might become so, and the hybrid hasn't tested any other charge. The valence-band top is the perfect cell's highest level, moved by r²SCAN's step from its k-point to the true top, and the gap of 11.7 eV is DD-RSH-CAM's by our DFT code. DD-RSH-CAM's share of exact exchange falls from 100% at short range to 36% at long range, which is the inverse of the crystal's electronic permittivity, and is half way between at 0.3 Å.", "As the Fermi level rises through the gap, the defect's charge goes from +1 to −1. (+1/−1) lies 6.79 eV above the valence-band top and 4.90 eV below the conduction-band bottom. It takes more than one electron at once (negative U), and there the charge 0 lies 1.10 eV higher.", "Counting from the valence-band top, the study from r²SCAN's energies, in HSE06's gap of 9.2 eV, has (+1/−1) at 5.14 eV. That puts (+1/−1) 4.07 eV below HSE06's conduction-band bottom.", "At a charge of +1, it has 1 O at 0.98 Å. At a charge of −1, it has 1 B at 1.17 Å and 2 Li at 1.53 to 1.63 Å, and one B atom has moved 0.8 Å towards it."]}, "run_times": {"this_property": ["Our DFT code, r²SCAN DFPT permittivity and Born charges with their ground state (8 atoms, 144 k-points, further k-points of its own for the field's response): 8 s on 4 vCPUs (AMD EPYC).", "Our DFT code, RPA@r²SCAN dielectric matrix at one q-point with its ground state (8 atoms, 2×2×2 k-mesh, 512 empty bands, 150 eV screening cutoff): 4 s on 4 vCPUs (Intel Xeon).", "Our DFT code, DD-RSH-CAM single point (8 atoms, 5×5×5 k-mesh): 8 s on 16 vCPUs (Intel Xeon).", "Our DFT code, DD-RSH-CAM's screened stand-in single point with band energies (8 atoms, 5×5×5 k-mesh, bands at 3 k-points): 24 s on 16 vCPUs (Intel Xeon).", "Our DFT code, r²SCAN single point (8 atoms, 144 k-points): 5 s on 4 vCPUs (AMD EPYC).", "Our DFT code, HSE06 single point with band energies (8 atoms, 5×5×5 k-mesh, bands at 3 k-points): 12 s on 16 vCPUs (AMD EPYC).", "Our DFT code, r²SCAN single point with band energies (8 atoms, 7×7×7 k-mesh, bands at 4 k-points): 5 s on 4 vCPUs (AMD EPYC).", "Our DFT code, r²SCAN DFPT Γ-point phonons, permittivity and Born charges with their ground state (8 atoms, 144 k-points, further k-points of its own for the field's response): 16 s on 4 vCPUs (AMD EPYC).", "pydefect, finite-size charge corrections, 12 runs: 2 to 3 s each on 4 vCPUs (AMD EPYC), summing to 31 s.", "Its runs, timed or not, include those on the perfect crystal, and the semilocal search for the defect's structures."]}}